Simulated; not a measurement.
{"what": "Modifying a surface, as before an etch: added HCl, on a rearranged form of amorphous Ta₂O₅ with OH", "coverage": "2 HCl molecules in the cell, which is 1.6 per nm²", "series": "The coverage changes, through 1, 2, 4, 6 and 8 in the cell.", "method": "Plane-wave PAW DFT in our DFT code, with a smooth cutoff centred on 570 eV, a Γ-centred 2×2 mesh, a dipole correction, and Gaussian smearing of 0.02 eV, extrapolated to zero. Slabs and gases were relaxed in r²SCAN+rVV10. RPBE, rev-vdW-DF2 and HSE06 are single points on the r²SCAN+rVV10 structures and lattice, and of those only rev-vdW-DF2 has dispersion. The cell keeps the untreated lattice, so a modified layer can be strained. Energies have no zero-point, thermal or spin–orbit terms, and none is a barrier. Each slab's energy had a search for lower electronic states, spin-polarised ones included (a lighter one in HSE06). Each gas is the lowest of a few shapes, in each functional's own lowest spin, which needn't be the measured ground state.", "starting_surface": "Ta₂₄H₁₂O₆₆, over 127.0 Å². The slab was cut from a glass that the learned potential PET-MAD-S 1.6 quenched from the melt, and that r²SCAN+rVV10 relaxed to zero stress. Its lower part is held, and carries three split water molecules. That potential placed the water, and annealed the slab, and r²SCAN+rVV10 then chose among several forms. This is one patch of 1.3 nm² of one glass, whose sites differ from each other and from other patches'. All that, and any count in its name, describes the surface as it was first made. A further search with nothing added, on learned potentials and then in DFT, found a rearranged form, which is the start here. Its energy against the first, in eV a cell, is -1.00 in r²SCAN+rVV10, -0.46 in RPBE and -0.94 in rev-vdW-DF2. Back bonds broken: 5 Ta–O. New ones: 2 Ta–O. It has 2 fewer OH and 1 more H₂O. Some H has gone into the slab, down to 3.2 Å under the first form's top cation. Atoms other than H, N, O, S and halogens that lie over 1.2 Å from the first places that they best match: 1 Ta (up to 2.4 Å). A real surface needn't have this form.", "search": "Basin hopping with short anneals, on the learned potentials PET-MAD-XS and PET-MAD-S (1.6), which have no spin, tried 4,005 structures, with the added atoms on the surface, in its bonds and beneath it. The lowest from a search that began on the surface as it was first made was a start and a candidate too. The lowest structures at a neighbouring coverage (after a further search) and with other added elements were also tried here, first on a learned potential. The surface's own atoms could move, but none was added or lost. A structure didn't count if a molecule had come off (but for a hydride that hydrogen bonds hold), if two like added atoms had bonded, if one lay among the held atoms, or if it stood over 6 Å above the starting top. DFT calculated 17 of them and relaxed 8, with PET-MAD-S choosing the optimiser's steps. The lowest in this cell needn't be the real surface's form, nor one that it can reach.", "known_errors": "This surface's values haven't been checked against measurements. On elemental metals, r²SCAN+rVV10 overbound 14 measured adatoms by a mean 12% of their bonds (0.41 eV), and RPBE erred by 5%. Against nine measured enthalpies of reactions among main-group gases, the bare electronic energies were off by a mean 2% (0.16 eV) in r²SCAN+rVV10, 8% in RPBE, 5% in rev-vdW-DF2 and 2% in HSE06. Against four of tungsten's fluorides, which also lack spin–orbit coupling, r²SCAN+rVV10 overbound by a mean 7% (0.9 eV). Removal energies haven't been checked against measurements, and aren't etch rates. They can jump by several eV between coverages, with how well the hole heals. Of about 1,600 whose remaining atoms another calculation also reached, a fifth were over 10% lower with the rest in its lowest known form. RPBE's removal energies can be far below the others'. In one test each on Si, TiN and HfO₂, relaxing the slabs in RPBE at its own volume raised them by 1, 5 and 19% (up to 0.65 eV), which closed under a fifth of that difference. A second search, twice as hard and from another seed, ended over 0.05 eV a cell above or below the first in 3 of 78 plain overlayers, and in 33 of 76 rebuilt layers. Those 33 differed by a median 3% of the mean reaction energy (0.04 eV), and four by over 10%. On the same structures and one k-point, VASP differed from our DFT code by a mean 0.7% in both 173 reaction energies (0.01 eV) and 100 removal energies (0.03 eV).", "lowest_structure_in_r²SCAN+rVV10": "The added atoms lie on the surface, and break none of its back bonds. Still whole: 0 of the 2 HCl. Formed, and still on the surface: 2 H₂O (1 bonded to an atom of the surface).", "reaction_energies_eV (negative is downhill)": [{"reaction": "HCl(g) → HCl(surface, split or whole)", "mean_from_the_starting_surface": {"r²SCAN+rVV10": -1.09, "RPBE": -0.62, "rev-vdW-DF2": -0.98, "HSE06": -0.89}, "methods_on_its_sign": "they agree", "mean_from_1_to_2_in_the_cell": {"r²SCAN+rVV10": -1.02, "RPBE": -0.63, "rev-vdW-DF2": -0.95, "HSE06": -0.86}}], "taking_off_an_atom": {"about": "The energy to take one atom of the surface into the gas, alone or with ligands from within 5 Å. PET-MAD-S ranked up to 12 unlike atoms that have enough within that reach, mostly with only their own and the nearest others, and DFT relaxed what the easiest of those left behind. That had no further search, so each value is an upper bound on its reaction's energy in this cell. A lone atom was taken from a modified site. Bonds and moves are net changes, since a like atom can drop into the hole. Only these products were tried.", "from_this_surface": [{"leaves_as": "H₂O(g)", "its_unpaired_electrons_in_r²SCAN+rVV10": 0, "energy_eV": {"r²SCAN+rVV10": 0.97, "RPBE": 0.49, "rev-vdW-DF2": 0.89, "HSE06": 0.77}, "methods_on_the_sign": "they agree", "its_ligands": "It had 2 of its 2 ligands already.", "atoms_tried": 12, "largest_move_of_the_rest_Å": 0.35}]}, "the_modified_layer": {"about": "All in r²SCAN+rVV10, as means over each group. For the surface's own atoms, two numbers are the values before and after the modification. Bonds are judged by distance. A back bond joins two of the starting surface's atoms, other than H and terminal groups, and counts as broken once it's 25% longer or another atom has gone into it. ICOHP (more negative for a stronger covalent bond, and not a bond energy) and the bond order ICOBI come from our DFT code's own, still provisional projection, and compare only between bonds of the same elements. Bader's charges are left out where their basins are in doubt. Löwdin's depend on the projection, and show only trends.", "added_atoms": [{"atoms": "2 Cl, bonded to 1 Ta", "height_over_those_Å": 1.71, "Bader_charge_e": -0.63, "Löwdin_charge_e": -0.35, "Cl–Ta": {"length_Å": 2.391, "ICOHP_eV": -4.7, "ICOBI": 0.76}}, {"atoms": "2 H, bonded to 1 O", "height_over_those_Å": 0.0, "Bader_charge_e": 0.62, "Löwdin_charge_e": 0.42, "H–O": {"length_Å": 0.969, "ICOHP_eV": -9.21, "ICOBI": 0.76}}], "lowest_and_highest_added_atom_over_the_starting_top_Å": [-2.23, -0.29], "mean_distance_to_the_nearest_like_added_atom_Å": {"H": 3.71, "Cl": 3.28}, "the_surface's_atoms": [{"atoms": "2 O, bonded to 1 H of the added atoms", "rise_Å": -1.52, "Bader_charge_e": [-1.2, -1.23], "change_of_Löwdin_charge_e": 0.03}, {"atoms": "1 Ta, bonded to 2 Cl of the added atoms", "rise_Å": 0.01, "Bader_charge_e": [3.09, 2.96], "change_of_Löwdin_charge_e": -0.2, "back_bonds_an_atom": {"before": 4.0, "kept": 4.0}, "kept_back_bonds": {"to": "O", "length_Å": [1.994, 1.963], "ICOHP_eV": [-5.85, -6.17], "ICOBI": [0.702, 0.78]}}], "broken_back_bonds_in_the_cell": 0, "held_by_hydrogen_bonds_alone": {"H₂O": 1}}, "levels_eV": {"about": "The edges are the highest filled and lowest empty levels on the mesh, from the vacuum over the top face. The whole slab's are often states of its untreated back, so the upper half's take only levels with a third or more of their weight above about the starting slab's middle, and can jump by 1 eV or more as a level crosses that share. They are a thin slab's, which may be surface states, and aren't the bulk's ionisation energy or electron affinity.", "edges": {"r²SCAN+rVV10": {"before": {"whole_slab": [-7.5, -3.76], "upper_half": [-7.5, -3.62]}, "after": {"whole_slab": [-7.9, -4.34], "upper_half": [-7.9, -4.3]}}, "HSE06": {"before": {"whole_slab": [-8.31, -3.5], "upper_half": [-8.31, -3.35]}, "after": {"whole_slab": [-8.53, -4.07], "upper_half": [-8.53, -4.02]}}}, "rise_of_the_vacuum_level_over_the_held_atoms'_potential": {"r²SCAN+rVV10": 0.56, "RPBE": 0.58, "rev-vdW-DF2": 0.55, "HSE06": 0.54}}, "other_structures": {"others_that_r²SCAN+rVV10_relaxed_to_within_0.01_to_0.2_eV_a_cell": 3, "some_with_other_sites_or_bonds (which needn't be the next lowest)": [{"r²SCAN+rVV10_energy_above_this_one_eV_a_cell": 0.18, "added_atoms": "2 Cl bonded to 1 Ta; 2 H bonded to 1 O. Broken bonds of the surface's own: 4. New ones: 2."}]}, "structure": {"about": "Relaxed in r²SCAN+rVV10, in Cartesian Å, and without its 68 deepest atoms.", "cell": [[11.128, 0.0, 0.0], [-0.443, 11.412, 0.0], [0.0, 0.0, 32.0]], "added": ["Cl 4.50 0.58 14.26", "Cl 7.04 10.62 14.20", "H 2.82 4.91 12.47", "H 1.64 1.40 12.32"], "others": ["H 2.71 1.88 13.31", "O 1.90 2.18 12.85", "H 8.55 11.12 12.79", "O 4.60 9.23 12.53", "Ta 5.37 11.03 12.52", "H 1.96 3.59 12.22", "H 0.87 10.40 12.07", "O 2.10 4.56 11.94", "H 10.32 0.03 11.91", "O 8.91 11.34 11.90", "O 6.65 1.31 11.89", "O 0.98 11.18 11.51", "O 5.73 6.91 11.43", "O 4.36 0.04 11.31", "O 8.43 6.04 11.28", "O 6.57 10.20 11.21", "O 0.24 6.65 11.00", "Ta 4.27 8.17 11.00", "O 6.56 4.04 10.96", "O 3.15 6.61 10.93", "O 8.96 8.74 10.84", "O 2.61 9.15 10.72", "O 9.13 2.87 10.55", "Ta 6.75 5.79 10.40", "Ta 7.19 2.24 10.38", "Ta 9.66 7.10 10.22", "Ta 2.48 10.96 10.22", "Ta 1.68 5.76 10.12", "Ta 8.09 10.35 10.10", "O 0.78 3.94 9.83", "O 2.48 1.44 9.80", "O 9.86 11.07 9.62", "O 7.82 0.66 9.51", "O 4.91 8.73 9.34"]}, "run_times": ["r²SCAN+rVV10 relaxation of the starting surface in our DFT code, with other functionals' single points, 2 runs (102 atoms): 768 to 1,795 s each on 16 vCPUs (AMD EPYC, AMD EPYC 9755).", "r²SCAN+rVV10 relaxations of a gas in our DFT code, with other functionals' single points, 2 runs (2 to 3 atoms): 291 to 800 s each on 8 vCPUs (AMD EPYC).", "relaxations with the treatment undone, on the learned potential PET-MAD-S (1.6): 40 s on 16 vCPUs (AMD EPYC 9755).", "HSE06 single points in our DFT code, from r²SCAN+rVV10's states, 2 runs (102 to 106 atoms): 68 to 112 s each on one H100.", "basin hopping on the learned potentials PET-MAD-XS and PET-MAD-S (1.6), 3 runs (106 atoms): 1,124 to 1,677 s each on 16 vCPUs (AMD EPYC, Intel Xeon).", "r²SCAN+rVV10 relaxations of a coverage's candidates in our DFT code, with other functionals' single points (106 atoms): 5,513 s on 16 vCPUs (AMD EPYC 9755).", "relaxations with a learned potential, and not DFT, 3 runs (106 atoms): 2 to 4 s each on one shared H100.", "r²SCAN+rVV10 relaxations of the surfaces that products leave behind, in our DFT code, with other functionals' single points (103 atoms): 1,831 s on 16 vCPUs (AMD EPYC 9755)."]}